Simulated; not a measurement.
{"fragment": "MoCl4", "formula": "MoCl4", "covered_by": "CH3*, 8 in the cell, or 7.2 a nm²", "face": "Mo(321)", "about": "Part of a network of reactions for the thermal atomic layer deposition of Mo on itself. The slab was cut from the crystal at rev-vdW-DF2's lattice (a = 3.149 Å), and is 8.2 Å thick, with its lowest 45% of atoms held. It has narrow (110) terraces, between close-packed steps. In rev-vdW-DF2's tests of this slab with Cl, CO and an adatom, a finer k-mesh than the energies' moved an energy of adsorption by up to 0.02 eV (0.9%), a wider cell (where the site was the same) by 0.010 eV (0.5%), and more held layers by 0.007 eV (0.4%), where the percentages are of those energies' mean size.", "method": "Plane-wave PAW DFT in our DFT code. rev-vdW-DF2 made the structures and vibrations, from starts that learned potentials proposed, and r²SCAN+rVV10, optB88-vdW and RPBE are single points on those structures. optB88-vdW is close kin to rev-vdW-DF2, so their agreement shows little. RPBE has no dispersion, so it binds large fragments too weakly, to the slab and to each other. A star marks what is adsorbed. Energies are electronic, with no zero-point energy unless they say so. PET-MAD ran with D3 dispersion. The slab is Mo66, with its lowest 30 atoms held, in a cell of 1.11 nm² by 25 Å, with a dipole correction. Its k-mesh is 2×2 shifted for structures and 3×3 for energies, which are extrapolated from a Gaussian smearing of 0.2 eV. Each energy had a search for lower electronic states. rev-vdW-DF2's also tested for a magnet, and the other methods have spin only where it found one. In a bond or a structure the slab's atoms are marked (s) and the layer's (l), and z is from the slab's highest atom under the layer alone. Atoms count as bonded within 1.22 times the sum of their covalent radii plus 0.1 Å, and hollows of different stacking aren't told apart. Wavenumbers are with the slab held still, so by the reduced mass the stretch of a bond to one of its atoms is too low, by up to about half where that atom is much the lighter. The layer is held still too, so the stretch of a heavy atom's bond to one of its light atoms can be several times too low. The layer's copies are spectators, and whatever the equation names is added to them. Every structure has that same count, which stay whole on the slab but are arranged anew, and its energy is taken against the layer alone, as its own search arranged it, which needn't be the lowest way. What is added can squeeze the spectators into the rest of a small cell, which can cost more than on a wide face at this coverage. Only a metal atom that is added, bare or in a complex, may bond to spectators, and not if one of its ligands is their like. Any other bond to one counts as another species, and so as another step. Whether such a layer would form, or last at a process's temperature, isn't tested here.", "the_layer_alone_in_rev-vdW-DF2": {"copies_by_their_bonds": {"C to 2 Mo": 6, "C to 3 Mo": 2}}, "known_errors": ["Against 9 binding energies of H, O and small molecules on Ru, Rh and Ir, derived from measurements, the mean absolute error was 0.33 eV (29% of the mean size) in rev-vdW-DF2, 0.49 (43%) in r²SCAN+rVV10, 0.33 (29%) in optB88-vdW and 0.29 (25%) in RPBE. In rev-vdW-DF2, all of them were too strong. RPBE's error is mostly that of NH₃ and two alkanes, which it binds too weakly or not at all. In rev-vdW-DF2, 7 differences between them of over 0.2 eV (0.61 on average) were 25% off, and 100% had the right sign. So rev-vdW-DF2 missed our pass mark (0.2 eV and 25%, with differences under 50% off and 85% right in sign). Trends between faces are barely tested. No measured case had a halogen, a precursor or a large ligand, or was on Mo or a compound.", "In all 26 whole reactions that were checked against tabulated enthalpies (of metal halides, carbonyls and RuO₄), all four methods put the way from the gaseous precursor to the film too far uphill, by a mean 1.6 to 1.9 eV a molecule (47% to 57% of the mean size). Their spread doesn't show this error, and how it's shared among the steps is unknown.", "That check is of clean faces. Among spectators only two values were checked, water's binding among O on Ru and CO's barrier to burning among O on Rh (with 0.44 of a layer, against the measured 0.5), and the mean absolute error was 0.18 eV (20% of the mean size) in rev-vdW-DF2, 0.33 (37%) in r²SCAN+rVV10, 0.18 (21%) in optB88-vdW and 0.27 (30%) in RPBE. These are too few for a pass.", "A lower arrangement may exist. A fragment that is no step's reactant has seldom had such a start.", "Of 161 random states and tops on covered faces, a search twice as long from another seed found one lower by over 0.1 eV for 29 (18%), by 1.12 eV at most, and only a higher one for 25. It found one for 1 of the 2 that had none.", "In 14 random cases with no spin in the narrower cells, VASP's r²SCAN+rVV10 gave the saddles' heights over their two ends within 0.008 eV of this program's on average (1.0% of their mean size), and 0.04 eV at worst."], "search": "The learned potential PET-MAD relaxed 56 starts, and then 48 changes to the lowest. The starts brought the free molecule down onto the layer or into a hole in it, or took its poses from the clean face, so a lower form may lie behind a barrier. Some were set aside, as it broke up (4 starts); two spectators came within bonding distance (1 start). Another learned potential relaxed the lowest again. DFT relaxed 5 of the proposed structures. The given state is from one that was taken from the path of a step.", "reaction": "MoCl4(g) → MoCl4*", "its_energy_eV": {"covered": {"rev-vdW-DF2": -3.15, "r²SCAN+rVV10": -3.06, "optB88-vdW": -3.05, "RPBE": -0.17, "range": "2.98 eV, 126% of their mean size (0.10 eV without RPBE)", "signs": "agree"}, "clean": {"rev-vdW-DF2": -5.97, "r²SCAN+rVV10": -6.21, "optB88-vdW": -5.9, "RPBE": -3.86}}, "rise_from_the_clean_face_eV": {"rev-vdW-DF2": 2.82, "r²SCAN+rVV10": 3.15, "optB88-vdW": 2.85, "RPBE": 3.69, "range": "0.87 eV, 28% of their mean size (0.33 eV without RPBE)", "signs": "agree"}, "entrance": "PET-MAD pressed the molecule through the layer onto the slab and lifted it off in several ways, and DFT relaxed only the highest point of the lowest one or two, with the height of its centre held and springs that keep its bonds from stretching far, which can raise it. A point whose layer then moved by over 0.8 Å is passed over, so the easiest way in may be lower. It lay 5.1 Å from the slab, and at -0.47 eV against the free molecule in rev-vdW-DF2. So no clear barrier over the gas was seen, but the potential may hide one further in.", "in_rev-vdW-DF2": {"bonded": "Mo to 6 Mo; Cl to 2 Mo (×2); Cl to 1 Mo", "bonded_on_the_clean_face": "Mo to 4 Mo; Cl to 2 Mo (×3); Cl to 1 Mo", "bonds_to_the_slab_Å": {"Mo1–Mo(s)": [2.64, 2.69, 2.81, 3.05, 3.16, 3.16], "Cl2–Mo(s)": [2.53, 2.55], "Cl3–Mo(s)": [2.48, 2.9], "Cl5–Mo(s)": [2.42]}, "own_bonds_Å": {"Mo1–Cl2": 2.52, "Mo1–Cl3": 2.58, "Mo1–Cl4": 2.44, "Mo1–Cl5": 2.47}, "bader_charge_e": -1.45, "bader_charges_e": {"Mo1": 0.78, "Cl2": -0.55, "Cl3": -0.56, "Cl4": -0.56, "Cl5": -0.56}, "work_function_eV": {"the_layer_alone": 3.82, "with_it": 4.86}, "wavenumbers_cm-1": "83 115 121 133 141 151 166 176 180 230 239 248 276 279 293", "to_the_nearest_spectators_Å": ["Cl4–H(l) 2.34", "Cl2–H(l) 2.34", "Cl3–H(l) 2.50"], "structure_Å": "Mo1 0.00 0.00 0.87; Cl2 1.05 -2.19 1.54; Cl3 2.31 0.84 1.67; Cl4 -0.47 -0.09 3.26; Cl5 -0.82 2.27 1.41; Mo(s) -0.92 0.24 -1.64; Mo(s) 1.10 -1.57 -1.64; Mo(s) 0.03 2.67 -0.82; Mo(s) 2.11 0.81 -0.80; Mo(s) -1.05 -2.30 0.10; Mo(s) -2.86 -0.47 -0.08; Mo(s) 1.15 -4.13 -0.09; Mo(s) 3.04 3.10 0.02; H(l) -1.40 -2.19 2.83; H(l) 1.20 -4.45 2.13; H(l) 2.68 3.27 2.14"}, "doubts": ["Some of these results are doubtful; see the notes after them."], "notes_on_the_results": {"doubts": ["In rev-vdW-DF2 1 of 5 starts of MoCl4* didn't stay as they were. The lowest of those became MoCl3* + Cl*, 0.22 eV below the given state, which may be short-lived.", "In rev-vdW-DF2 1 of 5 starts of MoCl4* on the clean face didn't stay as they were. The lowest of those became MoCl2* + 2 Cl*, 1.58 eV below the given state, which may be short-lived.", "On PET-MAD 82 of 112 starts of MoCl4* on the clean face broke up, so it may split as it lands. Its state is only the lowest that stayed whole."]}, "run_times": ["a search for a fragment's layers with the learned potential PET-MAD (138 atoms): 4,027 s on 16 vCPUs (AMD EPYC).", "anneals by molecular dynamics, and relaxations with a learned potential, and not DFT (98 atoms): 57 s on one shared H100.", "relaxations with a learned potential, and not DFT, 2 runs (98 to 103 atoms): 2 to 3 s each on one shared H100.", "rev-vdW-DF2 relaxation of a slab in our DFT code, 10 runs (98 to 103 atoms): 101 to 769 s each on 16 vCPUs (AMD EPYC, Intel Xeon).", "rev-vdW-DF2 single point on a slab in our DFT code, with a search for lower electronic states, 5 runs (98 to 103 atoms): 35 to 537 s each on 16 vCPUs (AMD EPYC).", "a search for a fragment's poses with the learned potential PET-MAD (71 atoms): 884 s on 16 vCPUs (AMD EPYC).", "a search for a fragment's poses among spectators with the learned potential PET-MAD (103 atoms): 726 s on 16 vCPUs (Intel Xeon).", "r²SCAN+rVV10 single point on a slab in our DFT code, with a search for lower electronic states, 3 runs (98 to 103 atoms): 206 to 269 s each on 16 vCPUs (AMD EPYC).", "optB88-vdW single point on a slab in our DFT code, with a search for lower electronic states, 3 runs (98 to 103 atoms): 84 to 220 s each on 16 vCPUs (AMD EPYC, Intel Xeon).", "RPBE single point on a slab in our DFT code, with a search for lower electronic states, 3 runs (98 to 103 atoms): 51 to 108 s each on 16 vCPUs (AMD EPYC).", "rev-vdW-DF2 force constants of an adsorbate by finite differences in our DFT code (103 atoms): 425 s on 16 vCPUs (AMD EPYC).", "rev-vdW-DF2 relaxation with a molecule's height held in our DFT code, with the learned potential PET-MAD choosing the steps, 2 runs (103 atoms): 449 to 465 s each on 16 vCPUs (AMD EPYC).", "rev-vdW-DF2 single point on a slab in our DFT code, with a search for lower electronic states (103 atoms): 316 s on 32 vCPUs (AMD EPYC).", "r²SCAN+rVV10 single point on a slab in our DFT code, with a search for lower electronic states (103 atoms): 1,318 s on 32 vCPUs (AMD EPYC).", "optB88-vdW single point on a slab in our DFT code, with a search for lower electronic states (103 atoms): 182 s on 32 vCPUs (AMD EPYC).", "RPBE single point on a slab in our DFT code, with a search for lower electronic states (103 atoms): 164 s on 32 vCPUs (AMD EPYC)."]}